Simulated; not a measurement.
{"formula": "Y4Se7", "space_group": "P-42m", "property": "Bader charges", "method": {"name": "r²SCAN, with Bader's analysis of the density", "program": "our DFT code", "known_error": "In our tests on over 100 crystals, our DFT code's and VASP's mean charges of an element differed by 0.01 e in the median, and by about 0.3 e at most, in perchlorates, where our DFT code's match a calculation with all the electrons."}, "notes": ["Sites are numbered by element in the order of the structure's list, and are given only where an element's atoms differ by 0.05 e or more.", "A Bader charge is not an oxidation state: in a salt it's usually smaller, and in an alloy it also counts how the atoms share the space.", "Our own script averages the atoms' charges, and gives any maximum of the density on a bond between two like atoms of a non-metal or metalloid to those atoms.", "Electrons between the atoms, as in an electride, count as an atom's unless the density has a maximum there."], "structure": {"cell": {"a": 5.672, "c": 8.248}, "sites": [["Y", "4n", 0.245, 0.245, 0.2711], ["Se", "1a", 0, 0, 0], ["Se", "2e", 0.5, 0, 0], ["Se", "4n", 0.2536, 0.2536, 0.6333]], "relaxed_in": "r²SCAN", "starting_structure": "a calculated one, made by putting other elements into a structure from the Materials Project or the Crystallography Open Database and relaxing it with the learned potential PET-OMat"}, "values": {"mean_charges_e": {"Y": 1.94, "Se": -1.11}, "charges_of_unlike_sites_e": {"Se1": -0.64, "Se2": -0.94, "Se3": -1.31}, "mean_basin_volumes_Å3": {"Y": 15.2, "Se": 29.2}}, "ground_state": {"method": "r²SCAN", "program": "our DFT code", "energy_above_hull_meV_per_atom": 42, "magnetic_order": "none"}, "run_times": {"this_property": ["Our DFT code, r²SCAN single point with Bader charges (11 atoms, 360 k-points): 41 s on 4 vCPUs (AMD EPYC)."]}}